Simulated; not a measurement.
{"formula": "C8H5Cl2NO", "space_group": "P2_1/c", "property": "refractive index and optical absorption", "method": {"name": "r²SCAN+rVV10 by independent particles, moved to HSE06's gap, without excitons, local fields, phonons or spin–orbit coupling", "program": "dft", "known_error": "In our tests on three crystals of molecules or rare-gas atoms the refractive index was 6 to 9% too high, partly because their relaxed cells are denser than the measured ones."}, "notes": ["Local fields, which are strong in a molecule or a molecular ion, would lower the index most along its bonds, and can halve the birefringence, though they hardly changed a carbonate's.", "The onsets rest on HSE06's gap, which is too narrow in such crystals, and leave out excitons, which lower a real edge and so take back much of that error, or reverse it. In our two tests, that gap lay 0.3 and 0.4 eV above the measured edge of absorption.", "Coordinates of k are in the reciprocal axes of the conventional cell.", "The remaining notes are on the crystal's structure and ground state.", "In a crystal of molecules, the gap in r²SCAN+rVV10 was typically 35 to 45% narrower than by G₀W₀ in our tests."], "values": {"refractive_index_at_long_wavelengths": 1.8, "electronic_permittivity": 3.23, "refractive_index_at_589_nm": 1.85, "refractive_index_at_589_nm_by_polarisation": {"perpendicular to the bc plane": 1.74, "along b": 1.87, "along c": 1.92}, "birefringence_at_long_wavelengths": 0.167, "birefringence_at_589_nm": 0.185, "abbe_number": 21, "onset_of_direct_absorption_at_1_per_μm_eV": 3.58, "onset_above_band_gap_eV": 0.14, "onset_of_direct_absorption_at_10_per_μm_eV": 4.58, "direct_absorption_at_589_nm_per_μm": 0, "efficiency_of_an_ideal_solar_cell_0.5_μm_thick_by_direct_absorption_percent": 0.9}, "structure": {"cell": {"a": 11.196, "b": 5.938, "c": 14.665, "beta": 124.89}, "sites": [["C", "4e", 0.1255, 0.1856, 0.4758], ["C", "4e", 0.2068, 0.0508, 0.1127], ["C", "4e", 0.2217, 0.1423, 0.9647], ["C", "4e", 0.2307, 0.5685, 0.7029], ["C", "4e", 0.269, -0.0175, 0.0574], ["C", "4e", 0.318, 0.7606, 0.7352], ["C", "4e", 0.3555, 0.7066, 0.5901], ["C", "4e", 0.3799, 0.6702, 0.1802], ["H", "4e", 0.0624, 0.17, 0.5838], ["H", "4e", 0.1834, -0.0165, 0.2464], ["H", "4e", 0.3379, 0.6419, 0.305], ["H", "4e", 0.4021, 0.758, 0.546], ["H", "4e", 0.447, 0.5202, 0.2073], ["O", "4e", 0.065, 0.0235, 0.4155], ["N", "4e", 0.1226, 0.2551, 0.5622], ["Cl", "4e", 0.1127, 0.0163, 0.8308], ["Cl", "4e", 0.371, 0.213, 0.4773]], "relaxed_in": "r²SCAN+rVV10", "starting_structure": "a measured one from the Crystallography Open Database"}, "ground_state": {"method": "r²SCAN+rVV10", "program": "dft", "energy_above_hull_meV_per_atom": 276, "magnetic_order": "none"}, "notes_on_the_results": {"notes": ["Every transition is moved up by 0.78 eV, which makes the least direct gap 3.44 eV, as in HSE06. That is also its band gap.", "The transition across r²SCAN+rVV10's least direct gap, at the zone-boundary point k = (0.5, 0, 0), is weak: its Kane energy 2|p|²/m is 0.05 eV, as a mean over polarisations. The first transition at that point whose mean Kane energy is 1 eV or more lies 1.59 eV higher.", "Some polarisation reaches 1 per μm at 3.55 eV, and at 4.09 eV all of them do, a spread of 0.54 eV. The first polarisation lies at 10° from a and the last nearly perpendicular to the ab plane, 72° apart.", "Up to 10 eV, the mean ε₂, smoothed by 0.1 eV, has peaks of 3.5 at 5.4 eV, 4.7 at 6.2 eV, 2.0 at 7.0 eV and 1.8 at 9.0 eV.", "The remaining notes are on the crystal's structure and ground state.", "Its volume ends 6% smaller than in the measured structure from which it began. The calculation leaves out thermal and zero-point expansion."]}, "run_times": {"this_property": ["HSE06 single point with band energies (68 atoms, 12 k-points, bands at 6 k-points): 31 s on 32 vCPUs (AMD EPYC).", "r²SCAN+rVV10 single point with independent-particle optics (68 atoms, 24 k-points, 12-point k-mesh for the optics, 305 bands, k·p interpolation between the k-points): 51 s on 16 vCPUs (AMD EPYC).", "r²SCAN+rVV10 single point with independent-particle optics (68 atoms, 24 k-points, 1 k-point for the optics, 100 empty bands): 35 s on 16 vCPUs (AMD EPYC).", "Together these used 39 vCPU-minutes."]}}